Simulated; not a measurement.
{"formula": "PdS2", "space_group": "Pbca", "property": "band gap under pressure", "method": {"name": "r²SCAN+rVV10, from cells of slightly less and more volume with the shape and atoms relaxed, at 0 K", "program": "dft", "known_error": "In our tests of r²SCAN on nine mostly stiff crystals without moments, the gap's dE/d ln V was on average 1.0 eV from the measured one and its dE/dP 7 meV per GPa, though a soft crystal's error per GPa can be many times that."}, "notes": ["Its molecules, chains or layers are only weakly bound to one another, so the modulus, and any slope per GPa, is rough."], "caution": "The crystal's structure or ground state is in some doubt; see the notes after the results.", "structure": {"cell": {"a": 5.479, "b": 5.562, "c": 7.512}, "sites": [["Pd", "4a", 0, 0, 0], ["S", "8c", 0.1049, 0.1104, 0.4175]], "relaxed_in": "r²SCAN+rVV10", "starting_structure": "a measured one from the Crystallography Open Database"}, "values": {"gap_slope_with_pressure_meV_per_GPa": null, "gap_slope_with_log_volume_eV": null, "least_direct_gap_slope_with_log_volume_eV": null, "hydrostatic_bulk_modulus_GPa": 34.7}, "ground_state": {"method": "r²SCAN+rVV10", "program": "dft", "energy_above_hull_meV_per_atom": 0, "band_gap_eV": 0.07, "magnetic_order": "none"}, "notes_on_the_results": {"notes": ["With 1% less and more volume (steps of 0.01 in ln V), and the shape and atoms relaxed, the pressure changes by +0.36 and −0.33 GPa, which is a bulk modulus of 34.7 GPa. Each 1% of volume changes a by 0.03%, b by 0.05% and c by 0.92%.", "The r²SCAN+rVV10 gap falls under 0.05 eV, which counts as none, when squeezed, so no slope is given. From the squeezed cell to the stretched one, the conduction bands begin 0.006, 0.068 and 0.127 eV above the top of the valence bands.", "The remaining notes are on the crystal's structure and ground state.", "Learned potentials relaxed some other structures of this formula and put them higher, and DFT didn't calculate them, so one may still be lower.", "In r²SCAN+rVV10, a gap as narrow as this crystal's is often half the real one, or less."]}, "run_times": {"this_property": ["r²SCAN+rVV10 relaxation in a fixed cell, 6 runs (12 atoms, 200 k-points): from 7 s (1 step) to 26 s (3 steps) on 16 vCPUs, summing to 88 s.", "r²SCAN+rVV10 single point with band energies, 3 runs (12 atoms): from 6 s to 14 s (both of those: 96 k-points, bands at 119 k-points) on 16 vCPUs (AMD EPYC), summing to 30 s.", "Together these used 31 vCPU-minutes."]}}